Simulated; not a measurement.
{"formula": "GeS2F12", "space_group": "Pnnm", "property": "band gap", "method": {"name": "HSE06, without phonons or spin–orbit coupling, but for the values that name the coupling", "program": "dft", "known_error": "In our tests on crystals of molecules or rare-gas atoms, HSE06's gap was 2 to 4.6 eV narrower than our G₀W₀'s and 3.8 narrower than one measured band gap, though 0.3 above one edge of absorption."}, "notes": ["Coordinates of k are in the reciprocal axes of the conventional cell."], "structure": {"cell": {"a": 7.355, "b": 9.301, "c": 6.091}, "sites": [["Ge", "2a", 0, 0, 0], ["S", "4g", 0.4173, 0.2609, 0], ["F", "4g", 0.1309, 0.1643, 0], ["F", "4g", 0.3883, 0.6757, 0], ["F", "8h", 0.0476, 0.6527, 0.3126], ["F", "8h", 0.1454, 0.9252, 0.2085]], "relaxed_in": "r²SCAN+rVV10", "starting_structure": "a calculated one from the Materials Project"}, "values": {"band_gap_eV": 7.25, "gap_type": "direct", "valence_top_at": "zone-boundary point k = (0.5, 0, 0.5)", "conduction_bottom_at": "zone-boundary point k = (0.5, 0, 0.5)", "least_direct_gap_eV": 7.25, "band_gap_with_spin_orbit_eV": 7.23}, "ground_state": {"method": "r²SCAN+rVV10", "program": "dft", "energy_above_hull_meV_per_atom": 0, "band_gap_eV": 5.89, "magnetic_order": "none"}, "notes_on_the_results": {"notes": ["The gap with spin–orbit coupling is HSE06's, less the 0.02 eV that the coupling takes from the gap in r²SCAN on this structure."]}, "run_times": {"this_property": ["HSE06 single point with band energies (30 atoms, 18 k-points, bands at 7 k-points): 23 s on 16 vCPUs (Intel Xeon 6975P-C).", "r²SCAN single point (30 atoms, 24 k-points): 16 s on 4 vCPUs (Intel Xeon).", "r²SCAN single point (30 atoms, 96 k-points): 8 s on 16 vCPUs (AMD EPYC).", "r²SCAN single point with band energies, 2 runs (30 atoms, 24 k-points): 12 s (bands at 25 k-points) and 13 s (bands at 57 k-points) on 16 vCPUs (Intel Xeon).", "r²SCAN+SOC single point with band energies (30 atoms, 24 k-points, with a search for the band edges over many further k-points): 25 s on 16 vCPUs (Intel Xeon).", "Together these used 23 vCPU-minutes.", "Of these, the runs added for a study of the band edges with spin–orbit coupling (methods run: r²SCAN, r²SCAN+SOC) used 17 vCPU-minutes.", "A calculation may also rest on runs that weren't added for it."]}}